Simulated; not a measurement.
{"formula": "Pd4Au3Bi2", "space_group": "C2/m", "property": "relaxed structure and formation energy", "method": {"name": "r²SCAN", "program": "dft", "known_error": "On compounds other than oxides and halides in our tests, it missed measured formation enthalpies by 0.06 eV per atom and volumes by 1.6% on average. Its competing phases and elements may have used any of our builds. Put on one zero, their energies agreed within 0.13 meV per atom in nine of ten, but about one magnetic run in fifty ended in another state."}, "notes": ["The values with spin–orbit coupling rest on a further run, with no atom moved. All the others leave it out. In our tests on four compounds of Pb, formation energies lay 0.12 eV per atom below measured enthalpies on average without the coupling, and 0.03 below with it.", "The hull is built from a list of measured and predicted phases of these elements, in the same method. Most of those were relaxed by a learned potential and then loosely by DFT, which in a few left the potential's cell as it was.", "In our tests the cohesive energies of 22 transition metals missed by 0.4 eV per atom on average, and a compound carries its elements' errors in proportion.", "Without spin–orbit coupling, which lowers free atoms of Tl, Pb, Bi and Po, the cohesive energy is too high.", "The states at the Fermi level are averaged over about 0.1 eV.", "A label such as Pd1 counts that element's sites, in the structure's order.", "The formation energy is relative to fcc Pd (ferromagnetic in r²SCAN, unlike the real metal; the moments lower that metal by about 10 meV per Pd atom), fcc Au and rhombohedral Bi.", "Our list of phases has no other structure of this formula, so none was compared."], "structure": {"cell": {"a": 8.045, "b": 4.628, "c": 8.817, "beta": 90.26}, "sites": [["Pd", "4i", 0.0003, 0, 0.3345], ["Pd", "4i", 0.3336, 0, 0.1187], ["Au", "2a", 0, 0, 0], ["Au", "4i", 0.3336, 0, 0.4507], ["Bi", "4i", 0.3331, 0, 0.7878]], "relaxed_in": "r²SCAN", "before_relaxation": {"source": "a calculated one from the Alexandria database", "space_group": "C2/m", "cell": {"a": 8.473, "b": 4.539, "c": 8.806, "beta": 95.79}, "sites": [["Pd", "4i", 0.0066, 0, 0.3351], ["Pd", "4i", 0.3373, 0, 0.1146], ["Au", "2a", 0, 0, 0], ["Au", "4i", 0.3387, 0, 0.4465], ["Bi", "4i", 0.3285, 0, 0.7845]]}}, "values": {"formation_energy_eV_per_atom": -0.138, "energy_above_hull_meV_per_atom": 59, "cohesive_energy_eV_per_atom": 3.61, "band_gap_eV": 0.0, "states_at_fermi_level_per_eV_per_atom": 0.4, "unenhanced_sommerfeld_coefficient_mJ_per_K2_per_mol_of_atoms": 0.94, "density_g_per_cm3": 14.52, "volume_Å3_per_atom": 18.23, "magnetic_order": "none", "formation_energy_with_spin_orbit_eV_per_atom": -0.083, "band_gap_with_spin_orbit_eV": 0.0, "states_at_fermi_level_with_spin_orbit_per_eV_per_atom": 0.41, "dimensions_of_bonding": 3, "is_polar": false, "nearest_neighbours_Å": {"Pd–Bi": 2.8, "Au–Au": 2.81, "Pd–Au": 2.87}, "neighbours": {"Pd1": "7 Au at 2.87 to 3.29 Å, 3 Bi at 2.89 Å and 4 Pd (1 at 2.92, 2 at 3.28 and 1 at 3.30 Å)", "Pd2": "4 Bi (3 at 2.80 and 1 at 2.92 Å), 4 Au (2 at 2.87, 1 at 2.88 and 1 at 2.93 Å) and 6 Pd at 3.28 to 3.41 Å", "Au1": "8 Pd (4 at 2.87, 2 at 2.88 and 2 at 2.95 Å) and 6 Bi (4 at 3.26 and 2 at 3.28 Å)", "Au2": "3 Au (1 at 2.81 and 2 at 2.82 Å), 7 Pd at 2.87 to 3.29 Å and 1 Bi at 2.97 Å", "Bi": "7 Pd (3 at 2.80, 3 at 2.89 and 1 at 2.92 Å) and 4 Au (1 at 2.97, 2 at 3.26 and 1 at 3.28 Å)"}, "lowest_mixture_of_other_formulas": [{"formula": "Pd3Au8", "space_group": "C2/m", "share_of_atoms": 0.458, "formation_energy_eV_per_atom": -0.099, "structure_is_from": "Alexandria"}, {"formula": "PdBi", "space_group": "P6_3/mmc", "share_of_atoms": 0.315, "formation_energy_eV_per_atom": -0.298, "structure_is_from": "the Materials Project"}, {"formula": "Pd5Bi2", "space_group": "C2/m", "share_of_atoms": 0.227, "formation_energy_eV_per_atom": -0.256, "structure_is_from": "the Materials Project"}], "energy_above_that_mixture_meV_per_atom": 59}, "notes_on_the_results": {"notes": ["DFT reaches this structure both by itself and after a learned potential has taken the relaxation's first steps. No distortion of lower symmetry was looked for, except any that an order of spins or orbitals brings, so the crystal may be unstable against one.", "The crystal's structure is within 0.1 Å of space group P-3m1.", "No lower state came from starting with parallel spins."]}, "run_times": {"relaxation_and_ground_state": ["The learned potential PET-MAD, first guess at the structure, which DFT may not use (9 atoms): 13 s on 4 vCPUs (AMD EPYC).", "r²SCAN single point, 5 runs (9 atoms): from 13 s (64 k-points, spin-polarised) to 20 s (192 k-points, spin-polarised, light settings) on 4 vCPUs (AMD EPYC), summing to 81 s.", "r²SCAN relaxation, 5 runs (9 atoms): from 7 s (96 k-points, 2 steps) to 29 s (605 k-points, 6 steps) on 16 vCPUs (AMD EPYC), summing to 74 s.", "r²SCAN single point with band energies (9 atoms, 288 k-points, bands at 348 k-points): 20 s on 16 vCPUs (AMD EPYC).", "r²SCAN single point with density of states (9 atoms, 144 k-points, 1,152-point k-mesh for the density of states): 13 s on 16 vCPUs (AMD EPYC).", "r²SCAN+SOC single point with density of states (9 atoms, 144 k-points, 1,152-point k-mesh for the density of states): 61 s on 16 vCPUs (AMD EPYC).", "Together these used 51 vCPU-minutes."]}}